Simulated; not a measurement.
{"title": "AsH₃(g) → AsH₂* + H*, at the two atoms of one dimer (bare Si and bare Si) on otherwise Cl-covered Si(001)-2×1", "sort": "dissociative adsorption", "process": "epitaxy on Si from the vapour, or its doping, pretreatment or contamination", "equation": "AsH₃(g) → AsH₂* + H*", "surface": "Cl-covered Si(001)-2×1: rows of dimers, eight to a cell. Each dangling bond bears Cl, except at the reacting site. The site is the two atoms of one dimer (Si and Si), which are bare. What it costs to uncover a site isn't counted. In the equation, * marks a group on the surface.", "molecules": ["arsine"], "series": [{"series": "dissociative adsorption, as the cover of the other sites changes (reaction: AsH₃(g) → AsH₂* + H*; crystal: Si; face: (001)-2×1; at the two atoms of one dimer (bare Si and bare Si))", "what_changes": "the cover of the other sites", "here": "Cl"}, {"series": "dissociative adsorption, as the reaction changes (crystal: Si; face: (001)-2×1; cover of the other sites: Cl; at the two atoms of one dimer (bare Si and bare Si))", "what_changes": "the reaction", "here": "AsH₃(g) → AsH₂* + H*"}, {"series": "dissociative adsorption, as the crystal changes (reaction: AsH₃(g) → AsH₂* + H*; face: (001)-2×1; cover of the other sites: Cl; site: the two atoms of one dimer)", "what_changes": "the crystal", "here": "Si, at the two atoms of one dimer (bare Si and bare Si)"}], "method": {"slab": "The slab has 7 atomic layers, and was built at the bulk's r²SCAN+rVV10 lattice constants. Its lowest two layers are held, as is the underside's ending of H. The top's reconstruction and cover were chosen, and weren't tested against others. For this record DFT relaxed all but the 64 held atoms of the slab's 158 (Si₁₁₂H₃₂Cl₁₄), in a periodic cell of 15.37 by 15.37 Å at 90° (2.36 nm²) that is 25 Å high.", "dft": "Plane-wave PAW DFT in our DFT code, with a cutoff of 510 eV (around which the plane waves fade out), the single k-point (0.25, 0.25), Gaussian smearing of 0.02 eV and a dipole correction. Each gas is one molecule in a box, at the same cutoff. Structures were converged on r²SCAN+rVV10's own forces, to 0.03 eV/Å unless a doubt says otherwise, by our optimiser, in which a learned potential only chooses the next point. Each energy is then a single point with a search for lower electronic states, magnetic ones included. The values in HSE06-D3(BJ), rev-vdW-DF2 and RPBE are such single points on r²SCAN+rVV10's structures, and not those methods' own minima or saddles. RPBE has no dispersion term, so can put a state that dispersion binds, as it does a large adsorbed molecule, far too high.", "search": "Paths were searched with the potential PET-MAD (PET-MAD-S 1.6, learned from r²SCAN without spin), with D3(BJ) added. From 2 choices of reacting atoms it relaxed 103 poses with the bonds half made, tried to climb from 9 of them to saddles, and drove the bonds from 10 other starts, and found 15 paths, repeats included. 3 of the lowest paths were then tried in DFT. The record gives one that runs downhill from the gas if there is one, and otherwise the lowest, preferring those without side reactions. Each saddle has a negative curvature in DFT, and was followed down on both sides. A lower path, or another reaction altogether, may exist. Any barrier between the gas and the path's start wasn't searched for in DFT.", "clusters": "A value “on a cluster” is the slab's in HSE06-D3(BJ), plus the named method's less HSE06-D3(BJ)'s on H15AsSi9, which is cut from each structure around the reacting atoms, with H on its 12 cut bonds. A gas is its own cluster. Those runs are our DFT code's, all-electron and scalar-relativistic, with the functionals in x2c-TZVPPall with added diffuse functions, and with no counterpoise correction. CCSD(T) is on restricted Hartree–Fock orbitals, with a frozen core and frozen natural orbitals, in x2c-TZVPPall, and MP2 adds the step to x2c-QZVPPall with diffuse functions, without extrapolating. Whatever the cluster leaves out, such as most of a molecule's binding by dispersion, stays the hybrid's. As a test of the cut, the change from r²SCAN+rVV10 to HSE06-D3(BJ) in the barrier differs by 0.02 eV between cluster and slab, or 3% of that value.", "zero_point_terms": "They are harmonic, from the vibrations of 10 atoms at and around the reacting bonds, with all the others held. Each is for r²SCAN+rVV10's own states, and needn't suit a method whose value is between others.", "warnings": "The optimiser's points go through the program's interface for dynamics, which can warn of a trajectory's energy whenever the search jumps to an unrelated structure. A real change of electronic state at a given structure shows against its single point, and is then listed as a doubt."}, "known_errors": ["This sort of step missed our check against measurements. Against 3 measured activation energies of hydrides' and HCl's sticking on Si(001) and Ge(001), with zero-point terms added and the lowest of our mechanisms for each, r²SCAN+rVV10 was off by 0.33 eV on average (98% of their mean size), and too low in each. On the same structures the error was 0.26 eV (77%) in HSE06-D3(BJ), 0.21 eV (62%) in rev-vdW-DF2, 0.19 eV (57%) in RPBE. An apparent activation energy of sticking is only a rough measure of the saddle's energy from the gas.", "In 94 random steps of this kind, a second search with two to four times the tries found a path more than 0.1 eV lower, or one with no barrier, in 6, where barriers averaged 1.0 eV. Six slower ones hadn't ended, and neither search can find a mechanism that wasn't among its routes.", "On our structures, mostly of non-metals, VASP's single points repeated 133 of r²SCAN+rVV10's barriers to 0.008 eV on average (1% of their mean size), and 159 reaction energies to 0.012 eV (1%). A finer k-mesh moved such values by under 0.01 eV on average (under 1%), and by 0.17 eV at most.", "Energies are electronic ones, extrapolated to no smearing, with no zero-point, thermal or entropy terms and no spin–orbit coupling. They hold for this slab and coverage, and the slab's size wasn't varied for this case."], "reacting_bonds": {"site_and_mechanism": "AsH₂ goes to a surface Si atom and H to the other", "bonds_to_form": ["As159–Si11", "H160–Si12"], "bonds_to_break": ["As159–H160"]}, "outcome": "One saddle was found on the path.", "values": [{"quantity": "barrier", "definition": "The energy of the saddle less that of the path's start.", "eV": {"r²SCAN+rVV10": 0.53, "CCSD(T) on a cluster": 0.72, "HSE06-D3(BJ)": 0.59, "rev-vdW-DF2": 0.52, "RPBE": 0.5, "ωB97M-V on a cluster": 0.82}, "agreement": "The slab's 3 methods with dispersion span 0.07 eV, or 13% of r²SCAN+rVV10's value.", "zero_point_term_to_add_eV": {"r²SCAN+rVV10": -0.09}}, {"quantity": "saddle's energy from the gas", "definition": "The energy of the saddle less that of the reactants apart. It's negative where the saddle lies below the gas's level.", "eV": {"r²SCAN+rVV10": -0.64, "CCSD(T) on a cluster": -0.49, "HSE06-D3(BJ)": -0.8, "rev-vdW-DF2": -0.53, "RPBE": -0.01, "ωB97M-V on a cluster": -0.45}, "agreement": "The slab's 3 methods with dispersion agree on the sign, and span 0.27 eV, or 42% of r²SCAN+rVV10's value.", "zero_point_term_to_add_eV": {"r²SCAN+rVV10": 0.0}}, {"quantity": "reverse barrier", "definition": "The energy of the saddle less that of the path's end.", "eV": {"r²SCAN+rVV10": 2.03, "CCSD(T) on a cluster": 2.2, "HSE06-D3(BJ)": 1.96, "rev-vdW-DF2": 1.9, "RPBE": 1.9, "ωB97M-V on a cluster": 2.29}, "agreement": "The slab's 3 methods with dispersion span 0.13 eV, or 6% of r²SCAN+rVV10's value.", "zero_point_term_to_add_eV": {"r²SCAN+rVV10": -0.07}}, {"quantity": "adsorption energy", "definition": "The energy of the path's start less that of the reactants apart. It's negative where the gas binds. In that state Si11–As159 formed already, though none of the step's bonds has parted. Only places near the reacting sites were searched.", "eV": {"r²SCAN+rVV10": -1.17, "CCSD(T) on a cluster": -1.21, "HSE06-D3(BJ)": -1.39, "rev-vdW-DF2": -1.05, "RPBE": -0.5, "ωB97M-V on a cluster": -1.27}, "agreement": "The slab's 3 methods with dispersion agree on the sign, and span 0.34 eV, or 29% of r²SCAN+rVV10's value. RPBE, without dispersion, has the same sign as r²SCAN+rVV10.", "zero_point_term_to_add_eV": {"r²SCAN+rVV10": 0.09}}, {"quantity": "reaction energy", "definition": "The energy of the path's end less that of the reactants apart. It's negative where the step releases energy. The product is the minimum in which this path ends, and may not be the lowest.", "eV": {"r²SCAN+rVV10": -2.67, "CCSD(T) on a cluster": -2.69, "HSE06-D3(BJ)": -2.76, "rev-vdW-DF2": -2.43, "RPBE": -1.91, "ωB97M-V on a cluster": -2.74}, "agreement": "The slab's 3 methods with dispersion agree on the sign, and span 0.33 eV, or 12% of r²SCAN+rVV10's value. RPBE, without dispersion, has the same sign as r²SCAN+rVV10.", "zero_point_term_to_add_eV": {"r²SCAN+rVV10": 0.07}}], "rate_constants": {"about": "log₁₀ of rates in s⁻¹ over one saddle at one site, by harmonic transition-state theory. Each takes its method's energies, and r²SCAN+rVV10's quantum vibrations of the atoms that the zero-point terms cover, with those under 50 cm⁻¹ raised to that. The spread is that of the methods with dispersion. It isn't the whole error, since tunnelling, other paths, anharmonic motion and the other atoms' entropy are left out. None is given where a barrier is too low for the theory, or from a molecule that the method binds by under 3kT. They haven't been checked against measurements, and aren't rates of growth or etching.", "tables": [{"of": "From the gas over the saddle. It's for a free site and an ideal gas at 1 Torr, and holds while adsorbed molecules mostly desorb again. None is given where they would mostly fill the site.", "rates": [{"celsius": 600, "log10_per_second": {"r²SCAN+rVV10": null, "CCSD(T) on a cluster": null, "HSE06-D3(BJ)": null, "rev-vdW-DF2": null, "RPBE": 2.0, "ωB97M-V on a cluster": 4.5}}, {"celsius": 800, "log10_per_second": {"r²SCAN+rVV10": null, "CCSD(T) on a cluster": 4.4, "HSE06-D3(BJ)": null, "rev-vdW-DF2": 4.5, "RPBE": 2.1, "ωB97M-V on a cluster": 4.2}}, {"celsius": 1000, "log10_per_second": {"r²SCAN+rVV10": null, "CCSD(T) on a cluster": 4.1, "HSE06-D3(BJ)": null, "rev-vdW-DF2": 4.3, "RPBE": 2.2, "ωB97M-V on a cluster": 4.0}}]}, {"of": "From the path's start over the saddle. The molecule can desorb instead, so this doesn't rank gases by how readily they react.", "rates": [{"celsius": 400, "log10_per_second": {"r²SCAN+rVV10": 9.2, "CCSD(T) on a cluster": 7.8, "HSE06-D3(BJ)": 8.8, "rev-vdW-DF2": 9.3, "RPBE": 9.4, "ωB97M-V on a cluster": 7.0}, "spread_in_decades": 2.3}, {"celsius": 600, "log10_per_second": {"r²SCAN+rVV10": 10.0, "CCSD(T) on a cluster": 8.9, "HSE06-D3(BJ)": 9.7, "rev-vdW-DF2": 10.1, "RPBE": 10.2, "ωB97M-V on a cluster": 8.3}, "spread_in_decades": 1.8}, {"celsius": 800, "log10_per_second": {"r²SCAN+rVV10": 10.5, "CCSD(T) on a cluster": 9.6, "HSE06-D3(BJ)": 10.2, "rev-vdW-DF2": 10.6, "RPBE": 10.7, "ωB97M-V on a cluster": 9.1}, "spread_in_decades": 1.5}, {"celsius": 1000, "log10_per_second": {"r²SCAN+rVV10": 10.9, "CCSD(T) on a cluster": 10.1, "HSE06-D3(BJ)": 10.6, "rev-vdW-DF2": 10.9, "RPBE": 11.0, "ωB97M-V on a cluster": 9.7}, "spread_in_decades": 1.2}]}, {"of": "Backwards from the path's end over the saddle.", "rates": [{"celsius": 400, "log10_per_second": {"r²SCAN+rVV10": -1.8, "CCSD(T) on a cluster": -3.1, "HSE06-D3(BJ)": -1.3, "rev-vdW-DF2": -0.8, "RPBE": -0.8, "ωB97M-V on a cluster": -3.7}, "spread_in_decades": 2.9}, {"celsius": 600, "log10_per_second": {"r²SCAN+rVV10": 1.6, "CCSD(T) on a cluster": 0.6, "HSE06-D3(BJ)": 2.0, "rev-vdW-DF2": 2.4, "RPBE": 2.4, "ωB97M-V on a cluster": 0.1}, "spread_in_decades": 2.3}, {"celsius": 800, "log10_per_second": {"r²SCAN+rVV10": 3.8, "CCSD(T) on a cluster": 3.0, "HSE06-D3(BJ)": 4.1, "rev-vdW-DF2": 4.4, "RPBE": 4.4, "ωB97M-V on a cluster": 2.6}, "spread_in_decades": 1.8}, {"celsius": 1000, "log10_per_second": {"r²SCAN+rVV10": 5.3, "CCSD(T) on a cluster": 4.6, "HSE06-D3(BJ)": 5.5, "rev-vdW-DF2": 5.8, "RPBE": 5.7, "ωB97M-V on a cluster": 4.2}, "spread_in_decades": 1.6}]}]}, "notes": ["HSE06-D3(BJ)'s values, and those on a cluster that build on them, are less sure, since the program warned of the surface before the step (dispersion reference change)."], "states": {"about": "All of these are r²SCAN+rVV10's, unless a key names another method. An atom's number is its place in the cell, and a bonded neighbour is any atom within about 1.3 times the sum of the covalent radii, which at a saddle can be a mere contact. Energies count from the surface before the step, with any arriving gas far away. An imaginary wavenumber is from DFT's curvature along a direction that the optimiser's model gave, so its size is a lower limit. Stiff vibrations are the harmonic ones above 1300 cm⁻¹, of the atoms around the reacting bonds alone. Bader's charges are left out where their basins were doubtful, and on a slab with covalent bonds between like atoms, where their signs can mislead. Löwdin's are on another scale, and are too positive by the electrons that their orbitals miss, as their mean shows. A slab's gap and edges are those of the whole thin slab at its k-points, surface states and underside included, so they aren't the material's own. Those points omit Γ, so they can overstate even the slab's gap, and serve only to compare states. Where a molecule has no bound empty level, its LUMO is a state of its box. The dipole is the whole cell's, and is positive where its positive end is on top.", "in_order": [{"state": "the surface before the step", "is": "a minimum", "bonded_neighbours_Å": {"Si11": "Si12 2.30, Si27 2.38, Si23 2.38", "Si12": "Si11 2.30, Si28 2.33, Si24 2.33"}, "loewdin_charges_e": {"Si11": -0.08, "Si12": 0.24, "mean of all atoms": 0.04}, "gap_eV": {"r²SCAN+rVV10": 1.18, "HSE06-D3(BJ)": 1.57}, "band_edges_from_the_vacuum_eV": {"r²SCAN+rVV10": {"highest_filled": -6.08, "lowest_empty": -4.9}, "HSE06-D3(BJ)": {"highest_filled": -6.34, "lowest_empty": -4.77}}, "dipole_e_Å": -1.12}, {"state": "the arriving gas", "is": "a molecule of AsH₃", "lengths_Å": {"As159–H160": 1.52}, "stiff_vibrations_per_cm": [2189, 2204, 2204], "bonded_neighbours_Å": {"As159": "H162 1.52, H161 1.52, H160 1.52", "H160": "As159 1.52"}, "loewdin_charges_e": {"As159": 0.09, "H160": 0.03, "mean of all atoms": 0.04}, "homo_lumo_gap_eV": {"r²SCAN+rVV10": 6.79, "HSE06-D3(BJ)": 6.85}}, {"state": "the path's start", "is": "a minimum", "energy_eV": -1.17, "lengths_Å": {"As159–Si11": 2.42, "H160–Si12": 3.74, "As159–H160": 1.49}, "stiff_vibrations_per_cm": [2249, 2291, 2311], "bonded_neighbours_Å": {"Si11": "Si23 2.36, Si27 2.37, Si12 2.41, As159 2.42", "Si12": "Si28 2.39, Si24 2.39, Si11 2.41", "As159": "H160 1.49, H162 1.50, H161 1.50, Si11 2.42", "H160": "As159 1.49"}, "loewdin_charges_e": {"Si11": 0.13, "Si12": -0.19, "As159": 0.45, "H160": 0.08, "mean of all atoms": 0.04}, "gap_eV": {"r²SCAN+rVV10": 1.42, "HSE06-D3(BJ)": 1.82}, "dipole_e_Å": -0.64}, {"state": "the saddle", "is": "a saddle", "energy_eV": -0.64, "lengths_Å": {"As159–Si11": 2.4, "H160–Si12": 2.16, "As159–H160": 1.63}, "angles_deg": {"H160–As159–Si11": 85, "As159–H160–Si12": 115}, "imaginary_wavenumber_per_cm": 834, "stiff_vibrations_per_cm": [1506, 2114, 2269], "bonded_neighbours_Å": {"Si11": "Si27 2.34, Si23 2.34, Si12 2.41, As159 2.40", "Si12": "Si24 2.37, Si28 2.38, Si11 2.41", "As159": "H162 1.50, H161 1.52, H160 1.63, Si11 2.40", "H160": "As159 1.63"}, "loewdin_charges_e": {"Si11": 0.1, "Si12": -0.15, "As159": 0.33, "H160": 0.07, "mean of all atoms": 0.04}, "gap_eV": {"r²SCAN+rVV10": 1.47, "HSE06-D3(BJ)": 1.84}, "dipole_e_Å": -0.74}, {"state": "the path's end", "is": "a minimum", "energy_eV": -2.67, "lengths_Å": {"As159–Si11": 2.38, "H160–Si12": 1.49, "As159–H160": 3.69}, "stiff_vibrations_per_cm": [2170, 2176, 2187], "bonded_neighbours_Å": {"Si11": "Si27 2.37, Si23 2.37, Si12 2.41, As159 2.38", "Si12": "H160 1.49, Si24 2.35, Si28 2.35, Si11 2.41", "As159": "H161 1.52, H162 1.52, Si11 2.38", "H160": "Si12 1.49"}, "loewdin_charges_e": {"Si11": 0.12, "Si12": 0.16, "As159": 0.06, "H160": -0.03, "mean of all atoms": 0.04}, "gap_eV": {"r²SCAN+rVV10": 1.84, "HSE06-D3(BJ)": 2.31}, "dipole_e_Å": -1.02}]}, "structures": {"about": "Positions in Å of the reacting groups and the atoms that hold them, with the vacuum along +z. The slab is periodic in its plane, so two bonded atoms may be printed a cell apart. The minima and saddles are r²SCAN+rVV10's.", "the path's start": "Si11 8.66 7.67 14.83; Si12 11.02 7.69 15.31; Si23 7.81 5.76 13.73; Si24 11.42 5.87 13.81; Si27 7.80 9.60 13.77; Si28 11.42 9.51 13.81; As159 7.81 7.56 17.09; H160 8.59 6.60 17.93; H161 6.39 7.18 17.36; H162 7.95 8.84 17.86", "the saddle": "Si11 8.53 7.68 14.83; Si12 10.92 7.68 15.19; Si23 7.79 5.74 13.74; Si24 11.42 5.83 13.79; Si27 7.78 9.62 13.77; Si28 11.43 9.54 13.81; As159 8.45 7.51 17.22; H160 10.05 7.20 17.11; H161 7.31 6.94 18.05; H162 8.51 8.92 17.73", "the path's end": "Si11 8.42 7.69 15.05; Si12 10.83 7.68 14.99; Si23 7.79 5.79 13.79; Si24 11.43 5.77 13.76; Si27 7.79 9.59 13.79; Si28 11.43 9.60 13.76; As159 7.81 7.62 17.36; H160 11.38 7.68 16.38; H161 6.56 8.44 17.12; H162 8.64 8.87 17.61"}, "run_times": ["relaxations with the learned potential PET-MAD and D3(BJ) (158 atoms): 107 s on 8 vCPUs (AMD EPYC).", "search for the step's paths with the learned potential PET-MAD and D3(BJ) (162 atoms): 2,990 s on 16 vCPUs (AMD EPYC).", "r²SCAN+rVV10 relaxation in our DFT code, with the learned potential PET-MAD choosing the steps, 3 runs (158 to 162 atoms): 58 to 151 s each on 16 vCPUs (AMD EPYC).", "r²SCAN+rVV10 single point in our DFT code, with a search for lower electronic states, 6 runs (158 to 162 atoms): 149 to 179 s each on 16 vCPUs (AMD EPYC).", "r²SCAN+rVV10 relaxation of a molecule in our DFT code, with the learned potential PET-MAD choosing the steps (4 atoms): 14 s on 8 vCPUs (AMD EPYC).", "r²SCAN+rVV10 single point of a molecule in our DFT code, with a search for lower electronic states (4 atoms): 15 s on 8 vCPUs (AMD EPYC).", "r²SCAN+rVV10 search for saddles and their ends in our DFT code, with the learned potential PET-MAD choosing the steps (162 atoms): 1,123 s on 16 vCPUs (AMD EPYC).", "rev-vdW-DF2 single point of a molecule in our DFT code, with a search for lower electronic states (4 atoms): 11 s on 8 vCPUs (AMD EPYC).", "RPBE single point of a molecule in our DFT code, with a search for lower electronic states (4 atoms): 7 s on 8 vCPUs (AMD EPYC).", "HSE06-D3(BJ) single point of a molecule in our DFT code, with a search for lower electronic states (4 atoms): 12 s on 8 vCPUs (AMD EPYC).", "rev-vdW-DF2 single point in our DFT code, with a search for lower electronic states (158 atoms): 65 s on 16 vCPUs (AMD EPYC).", "RPBE single point in our DFT code, with a search for lower electronic states (158 atoms): 47 s on 16 vCPUs (AMD EPYC).", "HSE06-D3(BJ) single point in our DFT code, with a search for lower electronic states (158 atoms): 24 s on one H200.", "rev-vdW-DF2 single points on 3 structures in our DFT code, with a search for lower electronic states (162 atoms): 282 s on 16 vCPUs (AMD EPYC).", "RPBE single points on 3 structures in our DFT code, with a search for lower electronic states (162 atoms): 265 s on 16 vCPUs (AMD EPYC).", "HSE06-D3(BJ) single points on 3 structures in our DFT code, with a search for lower electronic states (162 atoms): 63 s on one H200.", "r²SCAN+rVV10 force constants by finite differences in our DFT code, 4 runs (158 to 162 atoms): 464 to 1,036 s each on 16 vCPUs (AMD EPYC).", "r²SCAN+rVV10 force constants by finite differences in our DFT code (4 atoms): 38 s on 8 vCPUs (AMD EPYC).", "single points of a molecule or a capped cluster in HSE06-D3(BJ), ωB97M-V, r²SCAN+rVV10, in a triple-zeta basis, in our DFT code, 5 runs (4 to 25 atoms): 3 to 51 s each on 8 vCPUs (AMD EPYC).", "CCSD(T) of a molecule or a capped cluster in a triple-zeta basis, with MP2 in a quadruple-zeta one, in our DFT code, 4 runs (21 to 25 atoms): 105 to 215 s each on 32 vCPUs (AMD EPYC).", "CCSD(T) of a molecule or a capped cluster in a triple-zeta basis, with MP2 in a quadruple-zeta one, in our DFT code (4 atoms): 5 s on 8 vCPUs (AMD EPYC)."]}